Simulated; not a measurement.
{"material": "amorphous SiO₂/largely crystalline HfO₂ with an oxide layer of 50% Ba and 50% Pa", "family": "dipole layers between amorphous silica and largely crystalline hafnia", "design": {"dopant": "Ba", "codopant": "Pa", "share": 50}, "added_cations_1e14_per_cm2": {"Ba": 3.63, "Pa": 3.63}, "method": "Learned potentials made this structure. NEP89 quenched the two films, and PET-MAD relaxed them, and then, with every mass set to 25 u, melted the middle of the stack at 5000 K, held it at 3200 K for 4.5 ps, cooled it to 1400 K in 9 ps and then to 100 K, and relaxed it. r²SCAN at 500 eV (PAW, Γ point, dipole correction) then relaxed it for up to 12 steps, towards 0.12 eV/Å. Atoms tagged 0 stayed where the potentials put them, and those tagged 2 moved as one body. The undoped stacks' and crystalline oxides' values were calculated beforehand in the DFT code, with the same PAW files. A threshold shift is the vacuum step of a blank, which is the same stack with a layer of HfO₂, less this stack's.", "check_against_measurements": "This method missed its check: for six elements, differences between mean shifts were 0.32 V off, where 0.25 was allowed and predicting no change gives 0.44. That supports a large change's direction, and not its size. The other quantities are unchecked. No measured shift was compared for Ba. No measured shift was compared for Pa.", "limits": "There is no silicon channel, gate metal or fixed charge, and the layer was put at the interface by hand. The potentials have no explicit long-range electrostatics. PET-MAD's energies favour large dipoles more than r²SCAN's do, so it probably exaggerates differences between layers. The slab's free faces can set its gap. The melt's height is fixed by an assumed volume for each oxide, which the added thickness mostly repeats.", "note": "This is one small glass. Its step scatters from glass to glass by 0.6 to 1.2 V, depending on the layer, so only the mean of many is a prediction. A state's shares are as the DFT code divides it among the atoms, and another division would give other shares.", "zero_of_the_shifts": "The blank only adds HfO₂ to HfO₂, which should shift nothing, yet its vacuum step lies 0.26 ± 0.05 V from that of the stack with no layer, for an unknown cause. So the zero of these shifts is unsure by about that much, and those from the blank were mostly more negative than the measured ones.", "threshold_shift_of_all_cells_V": {"mean": -0.665, "standard_error": 0.073, "cells": 128, "mean_from_the_stack_with_no_layer": -0.401}, "r2SCAN": {"vacuum_step_hafnia_less_silica_eV": -2.071, "slab_gap_eV": 2.524, "highest_filled_state_shares": {"O": 0.93, "Si": 0.04, "Hf": 0.0, "Ba": 0.03, "Pa": 0.0}, "lowest_empty_state_shares": {"O": 0.13, "Si": 0.0, "Hf": 0.01, "Ba": 0.0, "Pa": 0.86}, "threshold_shift_V": 0.368, "largest_force_left_eV_per_angstrom": 0.086, "dopants": {"Ba": {"effective_coordination_number": 6.22, "oxygen_bond_angstrom": 2.779, "share_of_its_oxygens_on_Si": 0.52, "share_of_its_oxygens_on_Hf": 0.43}, "Pa": {"effective_coordination_number": 5.02, "oxygen_bond_angstrom": 2.141, "share_of_its_oxygens_on_Si": 0.11, "share_of_its_oxygens_on_Hf": 0.63}}, "Si_O_Si_bridges": 44, "oxygens_on_one_Si": 8, "O_O_bonds": 0}, "structure_from_the_learned_potentials": {"cell_angstrom": [10.5, 10.5, 29.0], "elements": "O O O O O Si Si Si Si O Si Si O O O O O O O O Si Si O O Si Si O O O O Si O O Si Si O O Si O O Si Si Si Si O Si O O O O O O Si Si O O O Si O O O O O Si O O O O O Si O O Hf O Hf Hf Hf Hf O O O O O O O O O O O Hf O O O O O O O O O O O O O O Hf Hf Hf O O O O O Hf Hf Hf O O O O O Hf Hf Hf Hf Hf Hf O Hf O Hf Hf O O O O O Hf Hf O O Hf O O O O Ba O Pa O O O O O O O O Pa O Ba Ba O Ba O Pa Pa O", "tags": "0110100111100100111001010110001111000011111110111000011100000000001110012211112111212112212221211212122112122121212112121221222211221111212221121111111111111111111111", "positions_angstrom": [[1.5, 6.109, 8.362], [7.798, 3.798, 10.282], [9.818, 10.024, 11.73], [9.453, 1.032, 5.035], [10.12, 7.715, 12.676], [4.208, 8.184, 6.04], [9.647, 2.476, 5.83], [8.317, 3.505, 11.778], [9.47, 8.422, 11.42], [3.354, 9.455, 10.117], [6.773, 4.354, 9.168], [3.072, 6.487, 8.228], [7.533, 4.379, 7.731], [6.323, 5.896, 9.494], [8.498, 3.562, 5.416], [2.8, 2.696, 7.354], [1.946, 1.357, 9.437], [1.355, 5.702, 11.672], [5.695, 10.11, 11.065], [9.347, 2.106, 7.393], [7.524, 4.675, 6.145], [0.254, 4.942, 10.827], [7.769, 8.031, 7.474], [0.654, 1.644, 11.506], [6.704, 9.218, 7.504], [0.047, 6.866, 8.779], [5.454, 2.38, 11.871], [3.265, 4.152, 5.27], [8.193, 6.123, 5.76], [9.105, 8.671, 5.234], [1.685, 2.462, 10.54], [6.035, 8.91, 13.459], [9.283, 0.731, 9.53], [6.275, 8.792, 11.827], [9.963, 10.041, 5.546], [0.976, 9.902, 5.027], [5.645, 8.907, 6.318], [2.952, 1.328, 8.219], [7.817, 8.436, 11.402], [0.849, 3.693, 9.97], [4.688, 3.389, 10.893], [5.09, 6.239, 10.486], [9.728, 0.982, 11.051], [5.088, 8.581, 14.807], [10.27, 8.108, 9.916], [2.338, 2.895, 5.797], [8.634, 1.882, 11.862], [3.699, 6.599, 9.719], [3.128, 2.962, 11.034], [3.351, 7.867, 7.393], [0.69, 3.065, 5.665], [9.98, 10.101, 7.168], [4.397, 5.188, 5.908], [4.743, 10.016, 9.646], [5.807, 9.069, 8.833], [8.799, 5.007, 15.568], [5.934, 4.643, 5.705], [2.359, 10.478, 5.642], [3.961, 5.355, 7.476], [3.424, 9.337, 5.22], [2.252, 0.192, 7.274], [2.692, 1.472, 5.047], [4.458, 0.77, 8.482], [8.807, 7.499, 6.367], [10.143, 7.243, 7.23], [4.354, 6.725, 5.293], [5.353, 7.487, 11.462], [9.854, 5.695, 9.664], [5.408, 3.443, 9.4], [9.003, 0.622, 7.95], [7.481, 0.161, 7.52], [4.301, 1.471, 14.588], [4.008, 5.063, 23.544], [5.158, 3.312, 23.969], [2.95, 8.46, 19.818], [5.608, 3.288, 18.366], [0.386, 6.614, 18.529], [4.359, 5.287, 15.91], [10.408, 3.321, 23.973], [2.899, 3.706, 16.074], [6.86, 6.799, 20.371], [1.724, 3.279, 20.308], [2.716, 3.319, 23.92], [4.448, 4.924, 18.02], [5.479, 5.063, 22.155], [1.896, 1.676, 18.212], [7.368, 3.943, 12.983], [5.478, 8.565, 22.153], [10.405, 10.32, 23.968], [8.022, 1.415, 19.859], [7.963, 10.319, 23.918], [8.005, 8.568, 21.961], [5.48, 1.566, 22.15], [7.222, 4.74, 18.08], [2.714, 10.316, 23.916], [2.75, 6.382, 15.635], [1.396, 8.465, 18.416], [2.758, 1.571, 21.961], [6.731, 8.8, 18.167], [2.756, 8.57, 21.956], [5.475, 7.08, 15.409], [5.156, 10.315, 23.966], [5.153, 6.813, 23.968], [1.567, 10.185, 16.198], [5.199, 9.993, 17.831], [1.344, 10.321, 22.443], [3.149, 1.499, 19.835], [8.007, 5.067, 21.963], [10.404, 6.818, 23.969], [10.396, 2.878, 16.721], [7.962, 6.822, 23.919], [7.021, 3.333, 20.239], [6.597, 3.315, 22.443], [0.647, 3.358, 18.548], [1.347, 3.322, 22.445], [4.089, 10.171, 19.734], [9.827, 4.811, 19.12], [8.008, 1.571, 21.962], [9.169, 10.058, 19.782], [7.966, 3.319, 23.92], [3.199, 5.077, 19.771], [4.006, 8.564, 23.541], [9.257, 8.568, 23.546], [7.989, 5.234, 19.809], [6.593, 6.815, 22.444], [9.26, 5.068, 23.547], [2.712, 6.82, 23.912], [4.012, 1.565, 23.544], [1.462, 6.81, 20.308], [2.26, 8.204, 16.312], [6.595, 10.316, 22.443], [0.228, 8.57, 22.156], [4.526, 1.513, 17.957], [4.618, 4.446, 14.133], [3.47, 8.718, 14.61], [4.267, 3.244, 19.956], [9.26, 1.57, 23.548], [7.735, 8.593, 19.833], [0.23, 1.574, 22.157], [2.757, 5.065, 21.959], [1.342, 6.819, 22.44], [0.398, 7.169, 16.578], [9.833, 1.974, 19.257], [0.228, 5.069, 22.154], [1.254, 2.049, 14.418], [2.354, 8.082, 11.863], [4.785, 4.939, 11.395], [8.237, 3.338, 16.474], [9.438, 10.124, 16.938], [4.032, 6.855, 19.947], [6.724, 10.394, 20.324], [1.768, 5.092, 18.302], [5.922, 3.572, 16.23], [1.553, 10.432, 20.224], [3.731, 8.631, 17.675], [7.246, 1.881, 18.045], [5.826, 2.748, 13.961], [5.562, 9.722, 15.892], [0.783, 4.95, 14.304], [8.065, 7.466, 16.217], [8.983, 7.203, 18.945], [9.849, 0.391, 14.406], [9.72, 4.311, 11.959], [2.584, 1.734, 15.852], [0.256, 10.441, 18.34], [7.81, 1.954, 14.941]]}, "structure_after_r2SCAN": {"cell_angstrom": [10.5, 10.5, 29.0], "elements": "O O O O O Si Si Si Si O Si Si O O O O O O O O Si Si O O Si Si O O O O Si O O Si Si O O Si O O Si Si Si Si O Si O O O O O O Si Si O O O Si O O O O O Si O O O O O Si O O Hf O Hf Hf Hf Hf O O O O O O O O O O O Hf O O O O O O O O O O O O O O Hf Hf Hf O O O O O Hf Hf Hf O O O O O Hf Hf Hf Hf Hf Hf O Hf O Hf Hf O O O O O Hf Hf O O Hf O O O O Ba O Pa O O O O O O O O Pa O Ba Ba O Ba O Pa Pa O", "tags": "0110100111100100111001010110001111000011111110111000011100000000001110012211112111212112212221211212122112122121212112121221222211221111212221121111111111111111111111", "positions_angstrom": [[1.5, 6.109, 8.362], [7.859, 3.842, 10.222], [9.831, 10.074, 11.713], [9.453, 1.032, 5.035], [10.184, 7.77, 12.645], [4.208, 8.184, 6.04], [9.647, 2.476, 5.83], [8.409, 3.591, 11.703], [9.556, 8.459, 11.363], [3.408, 9.513, 10.157], [6.783, 4.384, 9.155], [3.072, 6.487, 8.228], [7.533, 4.379, 7.731], [6.342, 5.929, 9.463], [8.498, 3.562, 5.416], [2.8, 2.696, 7.354], [1.958, 1.345, 9.445], [1.439, 5.754, 11.547], [5.806, 10.167, 10.986], [9.347, 2.106, 7.393], [7.524, 4.675, 6.145], [0.328, 4.976, 10.738], [7.769, 8.031, 7.474], [0.642, 1.704, 11.471], [6.704, 9.218, 7.504], [0.075, 6.898, 8.764], [5.516, 2.478, 11.857], [3.265, 4.152, 5.27], [8.193, 6.123, 5.76], [9.105, 8.671, 5.234], [1.706, 2.488, 10.507], [6.31, 8.966, 13.331], [9.261, 0.738, 9.526], [6.405, 8.828, 11.693], [9.963, 10.041, 5.546], [0.976, 9.902, 5.027], [5.645, 8.907, 6.318], [2.952, 1.328, 8.219], [7.916, 8.43, 11.224], [0.906, 3.72, 9.882], [4.7, 3.446, 10.878], [5.114, 6.293, 10.447], [9.723, 1.026, 11.021], [5.338, 8.674, 14.645], [10.37, 8.148, 9.888], [2.338, 2.895, 5.797], [8.644, 1.949, 11.835], [3.717, 6.658, 9.703], [3.152, 2.977, 11.011], [3.351, 7.867, 7.393], [0.69, 3.065, 5.665], [9.98, 10.101, 7.168], [4.397, 5.188, 5.908], [4.782, 10.044, 9.631], [5.796, 9.046, 8.82], [9.13, 5.145, 15.443], [5.934, 4.643, 5.705], [2.359, 10.478, 5.642], [3.961, 5.355, 7.476], [3.424, 9.337, 5.22], [2.252, 0.192, 7.274], [2.692, 1.472, 5.047], [4.458, 0.77, 8.482], [8.807, 7.499, 6.367], [10.143, 7.243, 7.23], [4.354, 6.725, 5.293], [5.425, 7.543, 11.414], [9.862, 5.735, 9.643], [5.424, 3.476, 9.39], [9.003, 0.622, 7.95], [7.481, 0.161, 7.52], [4.642, 1.514, 14.585], [4.296, 5.185, 23.257], [5.446, 3.434, 23.681], [3.194, 8.616, 19.533], [5.865, 3.408, 18.158], [0.65, 6.722, 18.226], [4.578, 5.398, 15.719], [10.696, 3.444, 23.685], [3.086, 3.809, 15.985], [7.135, 6.916, 20.092], [1.972, 3.393, 20.008], [3.004, 3.442, 23.632], [4.714, 5.049, 17.809], [5.767, 5.185, 21.868], [2.173, 1.732, 17.943], [7.475, 4.135, 12.878], [5.766, 8.687, 21.865], [10.693, 10.443, 23.68], [8.322, 1.533, 19.588], [8.251, 10.441, 23.631], [8.293, 8.691, 21.674], [5.767, 1.688, 21.862], [7.444, 4.868, 17.862], [3.001, 10.438, 23.628], [2.996, 6.519, 15.429], [1.623, 8.596, 18.136], [3.045, 1.694, 21.673], [7.017, 8.866, 17.906], [3.044, 8.692, 21.668], [5.689, 7.164, 15.227], [5.443, 10.437, 23.678], [5.441, 6.935, 23.68], [1.735, 10.309, 15.927], [5.52, 10.121, 17.642], [1.632, 10.444, 22.155], [3.435, 1.595, 19.564], [8.294, 5.19, 21.676], [10.692, 6.94, 23.681], [10.747, 2.886, 16.398], [8.25, 6.944, 23.631], [7.321, 3.451, 19.983], [6.885, 3.438, 22.156], [1.0, 3.477, 18.209], [1.635, 3.444, 22.157], [4.4, 10.28, 19.521], [10.052, 4.852, 18.622], [8.296, 1.693, 21.674], [9.47, 10.174, 19.477], [8.253, 3.441, 23.632], [3.468, 5.232, 19.516], [4.294, 8.686, 23.254], [9.544, 8.69, 23.259], [8.298, 5.381, 19.526], [6.881, 6.937, 22.156], [9.547, 5.19, 23.26], [3.0, 6.942, 23.624], [4.299, 1.687, 23.256], [1.718, 6.929, 20.021], [2.506, 8.358, 16.07], [6.882, 10.439, 22.155], [0.516, 8.692, 21.869], [4.794, 1.629, 17.751], [4.767, 4.467, 13.996], [3.729, 8.862, 14.426], [4.528, 3.371, 19.732], [9.548, 1.693, 23.26], [8.032, 8.698, 19.549], [0.517, 1.696, 21.869], [3.045, 5.187, 21.671], [1.63, 6.941, 22.152], [0.648, 7.3, 16.303], [10.103, 2.09, 18.885], [0.516, 5.191, 21.867], [1.612, 2.201, 14.101], [2.45, 8.107, 11.841], [4.776, 5.003, 11.353], [8.578, 3.498, 16.37], [9.631, 10.165, 16.699], [4.284, 7.008, 19.682], [7.02, 10.512, 20.024], [2.046, 5.241, 18.036], [6.233, 3.716, 16.017], [1.862, 10.528, 19.952], [3.975, 8.827, 17.434], [7.483, 1.989, 17.82], [6.081, 2.853, 13.879], [5.858, 9.792, 15.719], [1.038, 5.06, 14.152], [8.361, 7.662, 15.812], [9.274, 7.261, 18.749], [10.111, 0.613, 14.225], [9.84, 4.324, 11.89], [2.837, 1.848, 15.594], [0.51, 10.571, 18.033], [8.136, 2.205, 14.815]]}, "run_times": ["melt and quench of 2 cells with the learned potential PET-MAD, 64 runs (166 atoms): 2,533 to 7,048 s each on 4 vCPUs (AMD EPYC, Intel Xeon).", "r²SCAN relaxation, 128 runs (166 atoms): 292 to 1,799 s each on 16 vCPUs (AMD EPYC, Intel Xeon).", "HSE06 single point, 4 runs (166 atoms): 450 to 884 s each on 16 vCPUs (AMD EPYC, Intel Xeon)."]}